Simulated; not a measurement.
{"reaction": "SnH3(tBu) → SnH2 + isobutane", "what": "Reductive elimination of H–tBu from (tert-butyl)trihydridotin, in the gas", "ligands": {"tBu": "tert-butyl"}, "about": "Each species is calculated as one uncharged molecule in vacuum, in its lowest form found, whatever its form in a real solid, liquid or vapour. Molecules are chosen to fill series, and some have never been made.", "series": ["Reductive elimination of H–tBu from MH3(tBu), in the gas", "Reductive elimination of H–X from SnH3X, in the gas"], "method": {"program": "The DFT code, in Gaussian basis sets, with all electrons and scalar relativity (X2C).", "structures": "Shapes, conformers and spins were searched with the learned potential OrbMol-v2. The lowest few of each spin were then relaxed in PBE0-D3(BJ), which also gave the harmonic vibrations. That used x2c-TZVPPall on C and H, and the energies' basis on other atoms.", "energies": "Single points on those structures, each with a search for lower electronic states, in x2c-TZVPPall (quadruple zeta from K on) with added diffuse functions, and with no counterpoise correction. Open shells are unrestricted, and so is a singlet where that lowers it. Each species has the spin that is lowest in ωB97M-V, which is the main method. ωB97M(2) is a double hybrid.", "CCSD(T)": "On restricted Hartree–Fock orbitals, in x2c-TZVPPall, plus MP2's change on going to x2c-QZVPPall with added diffuse functions. Hf to Hg instead have cc-pwCVTZ-PP and cc-pwCVQZ-PP, with core potentials. The valence is correlated, with any shells just under it, and the rest is frozen. It isn't extrapolated to a complete basis.", "thermal_terms": "An ideal gas at 1 bar, of rigid rotors with PBE0-D3(BJ)'s unscaled harmonic vibrations. The entropy of modes under about 100 cm⁻¹ is damped by Grimme's formula. Only one conformer counts, so entropies and free energies of floppy molecules are rough. All the methods share these terms, and the spin–orbit shift.", "charges_and_bond_orders": "Intrinsic charges and spin populations come from the DFT code's own form of intrinsic atomic orbitals, and bond orders are Wiberg–Mayer indices in similar orbitals.", "spin_orbit_coupling": "Its shift is that of self-consistent two-component PBE0, in a triple-zeta basis with spin–orbit core potentials on heavy atoms. A light degenerate radical has its first-order lowering instead, and a free F, Cl or Br atom has its hydride's shift plus that lowering (an atom's from the DFT code's built-in PBE atom)."}, "check_against_measurements": "This reaction counts as unchecked, as the check had too few cases like it. On 16 measured enthalpies of reductive elimination (of H2, CH4, SiH4 or a halogen, mostly from groups 13 and 14), ωB97M-V is off by a mean of 11 kJ/mol (3.7%), and passes the marks that were set beforehand.", "check_of_the_search": "Of 139 random reactions that were searched again, with 2.5 times the effort and other random starts, 0 of 263 species and 2 of 32 saddles came out over 4 kJ/mol lower. The largest fall in a barrier was 41 kJ/mol (13%). The reaction enthalpies moved by a mean of 0.1 kJ/mol (0.04%). That leaves out 1 whose repeat hadn't ended.", "doubts": ["Some of these results are doubtful; see the notes after them."], "products_less_reactants": {"enthalpy_at_298_K_kJ_per_mol": {"ωB97M-V": 48.5, "PBE0-D3(BJ)": 53.1, "r²SCAN-D4": 55.0, "ωB97M(2)": 52.6, "CCSD(T)": 48.0}, "agreement": "The 5 values agree on its sign. They span 7 kJ/mol, or 14% of ωB97M-V's.", "its_parts_kJ_per_mol": {"ωB97M-V electronic energy": 45.9, "spin–orbit shift": -1.1, "PBE0-D3(BJ) zero-point energy": 1.6, "heating to 298 K": 2.1}, "PBE0-D3(BJ)_entropy_at_298_K_J_per_mol_K": 155, "ωB97M-V_Gibbs_energy_at_1_bar_kJ_per_mol": {"298 K": 2, "500 K": -29, "700 K": -58}, "D3(BJ)_dispersion's_part_of_PBE0's_value_kJ_per_mol": 12.6}, "barrier": {"path": "One step, in the reactant's spin, in which a hydrogen moves from the centre to the ligand, which leaves. No other mechanism was searched, and one may be faster.", "search": "It's the lowest found in 16 tries with the learned potential OrbMol-v2, refined in PBE0-D3(BJ). Only the potential's own saddle, which lies close by, was followed downhill to both sides.", "check_against_measurements": "This reaction counts as unchecked, as the check had too few cases like it. A check on 9 measured activation energies (of β-hydride elimination from alkyls of B, Al and Ga, and of the decay of SiH4, Si2H6 and GeH4) missed its marks, as only 5 gave a saddle in PBE0. With ωB97M-V added for such saddles, 9 of the same cases give one, and ωB97M-V is off by a mean of 10 kJ/mol (6.3%), and most on Si2H6, whose saddle lies under its products. Its changes between like molecules are 83% off, and too few are clear for a verdict.", "from_the_separate_reactants_to_the_saddle_without_tunnelling": {"enthalpy_at_298_K_kJ_per_mol": {"ωB97M-V": 230.4, "PBE0-D3(BJ)": 208.6, "r²SCAN-D4": 193.0, "ωB97M(2)": 227.1, "CCSD(T)": 205.3}, "agreement": "The 5 values agree on its sign. They span 37 kJ/mol, or 16% of ωB97M-V's.", "its_parts_kJ_per_mol": {"ωB97M-V electronic energy": 235.3, "spin–orbit shift": -0.1, "PBE0-D3(BJ) zero-point energy": -4.8, "heating to 298 K": 0.0}, "PBE0-D3(BJ)_entropy_at_298_K_J_per_mol_K": 12, "ωB97M-V_Gibbs_energy_at_1_bar_kJ_per_mol": {"298 K": 227, "500 K": 225, "700 K": 223}, "D3(BJ)_dispersion's_part_of_PBE0's_value_kJ_per_mol": -0.8}, "saddle_in_PBE0-D3(BJ)": {"imaginary_wavenumber_cm⁻¹": 935, "breaking": [{"bond": "Sn–H", "length_Å": 1.691, "order": 0.8}, {"bond": "Sn–C", "length_Å": 2.62, "order": 0.72}], "forming": [{"bond": "C–H", "length_Å": 1.888, "order": 0.14}], "moving_hydrogen's_intrinsic_charge_e": -0.01, "centre's_intrinsic_charge_e": 0.26, "atoms_Å": "Sn 0.000 0.000 0.000; H -1.393 0.413 -0.906; H -0.391 -0.777 1.450; H 1.033 -0.950 -0.981; C -0.291 -3.157 1.317; C -1.236 -2.232 0.594; C -2.484 -1.923 1.381; C -1.567 -2.748 -0.791; H -0.052 -2.808 2.323; H 0.644 -3.291 0.771; H -0.758 -4.148 1.413; H -3.084 -2.839 1.482; H -2.264 -1.563 2.388; H -3.107 -1.180 0.881; H -2.217 -2.070 -1.342; H -0.676 -2.937 -1.387; H -2.103 -3.706 -0.680"}}, "rates": {"method": "Transition-state theory for this one path, with no tunnelling or recrossing. It's capped where the step or its reverse would outrun the collisions of hard spheres 5 Å across. It's the forward rate alone, in the high-pressure limit, so a small molecule at a reactor's pressure can be far slower, and a surface far faster. The rates aren't checked against measurements, and an error of 10 kJ/mol changes one 8-fold at 300 °C. The methods share their entropies, whose error can be tenfold too, and isn't in the spread.", "200 °C": {"log10_of_the_rate_per_s": {"ωB97M-V": -11.8, "PBE0-D3(BJ)": -9.4, "r²SCAN-D4": -7.7, "ωB97M(2)": -11.5, "CCSD(T)": -9.1}, "spread_across_methods_in_powers_of_ten": 4.1, "in_ωB97M-V": {"set_by": "the saddle", "ΔH_kJ_per_mol": 230, "log10_of_the_prefactor_of_exp(−ΔH/RT)_per_s": 13.5}}, "300 °C": {"log10_of_the_rate_per_s": {"ωB97M-V": -7.3, "PBE0-D3(BJ)": -5.3, "r²SCAN-D4": -3.9, "ωB97M(2)": -7.0, "CCSD(T)": -5.0}, "spread_across_methods_in_powers_of_ten": 3.4, "in_ωB97M-V": {"set_by": "the saddle", "ΔH_kJ_per_mol": 229, "log10_of_the_prefactor_of_exp(−ΔH/RT)_per_s": 13.6}}, "400 °C": {"log10_of_the_rate_per_s": {"ωB97M-V": -4.2, "PBE0-D3(BJ)": -2.5, "r²SCAN-D4": -1.3, "ωB97M(2)": -3.9, "CCSD(T)": -2.2}, "spread_across_methods_in_powers_of_ten": 2.9, "in_ωB97M-V": {"set_by": "the saddle", "ΔH_kJ_per_mol": 229, "log10_of_the_prefactor_of_exp(−ΔH/RT)_per_s": 13.6}}}, "species": [{"species": "SnH3(tBu)", "name": "(tert-butyl)trihydridotin", "formula": "C4H12Sn", "spin": "singlet", "starts_relaxed": {"by the learned potential": 16, "by DFT, until clearly higher": 1}, "in_PBE0-D3(BJ)": {"bonds_to_the_centre": [{"ligand": "H", "count": 3, "distances_Å": {"Sn–H": 1.714}, "bond_order": 0.95, "relaxed_force_constant_N_per_m": 213, "ligand's_intrinsic_charge_e": -0.14}, {"ligand": "tBu", "count": 1, "distances_Å": {"Sn–C": 2.176}, "bond_order": 0.85, "relaxed_force_constant_N_per_m": 189, "ligand's_intrinsic_charge_e": -0.21}], "angles_degrees": {"C–Sn–H": [110], "H–Sn–H": [109]}, "centre's_charge_e": {"intrinsic": 0.65, "Bader": 1.4}, "dipole_moment_D": 0.97, "highest_filled_level_eV": -7.24, "orbital_gap_eV": 6.93, "zero_point_energy_kJ_per_mol": 369.2, "entropy_at_298_K_J_per_mol_K": 368, "strongest_harmonic_infrared_bands_[cm⁻¹,km/mol]": [[676, 250], [720, 91], [1917, 501], [3010, 145], [3082, 70]], "atoms_Å": "Sn 0.000 0.000 0.000; H -1.013 1.061 -0.888; H 0.420 0.745 1.485; H 1.430 -0.286 -0.900; C -0.103 -2.805 1.151; C -1.031 -1.880 0.374; C -2.288 -1.599 1.186; C -1.401 -2.513 -0.960; H 0.183 -2.381 2.117; H 0.811 -3.029 0.597; H -0.608 -3.759 1.349; H -2.822 -2.537 1.384; H -2.058 -1.143 2.152; H -2.977 -0.937 0.656; H -2.067 -1.875 -1.546; H -0.520 -2.729 -1.570; H -1.923 -3.463 -0.791"}}, {"species": "SnH2", "name": "tin dihydride", "formula": "H2Sn", "spin": "singlet", "spins_tried": ["singlet", "triplet"], "starts_relaxed": {"by the learned potential": 18, "by DFT, until clearly higher": 6}, "in_PBE0-D3(BJ)": {"bonds_to_the_centre": [{"ligand": "H", "count": 2, "distances_Å": {"Sn–H": 1.774}, "bond_order": 0.97, "relaxed_force_constant_N_per_m": 176, "ligand's_intrinsic_charge_e": -0.16}], "angles_degrees": {"H–Sn–H": [91]}, "centre's_charge_e": {"intrinsic": 0.32, "Bader": 0.84}, "dipole_moment_D": 0.67, "highest_filled_level_eV": -6.62, "orbital_gap_eV": 3.63, "zero_point_energy_kJ_per_mol": 25.4, "entropy_at_298_K_J_per_mol_K": 230, "strongest_harmonic_infrared_bands_[cm⁻¹,km/mol]": [[786, 76], [1730, 846]], "atoms_Å": "Sn 0.000 0.000 0.000; H 1.169 0.105 -1.330; H 1.075 -1.102 0.882"}}, {"species": "isobutane", "name": "isobutane", "formula": "C4H10", "smiles": "CC(C)C", "spin": "singlet"}], "notes_on_the_results": {"doubts": ["ωB97M-V's barrier is 25 kJ/mol above CCSD(T)'s 210 (both electronic), so the main value is unsure.", "The DFT code warned of the saddle in r²SCAN-D4 (changed spin), so that method's value is less sure."]}, "run_times": ["search over shapes, conformers and spins, with the learned potential OrbMol-v2, 3 runs (3 to 17 atoms): 14 to 57 s each on 4 vCPUs (AMD EPYC).", "PBE0-D3(BJ) relaxations and vibrations, in the DFT code (17 atoms): 145 s on 8 vCPUs (AMD EPYC).", "single points in four functionals, with PBE0's charges and bond orders, in the DFT code, 2 runs (17 atoms): 106 to 173 s each on 8 vCPUs (AMD EPYC).", "PBE0-D3(BJ) relaxations and vibrations, in the DFT code, 2 runs (3 to 14 atoms): 38 to 44 s each on 4 vCPUs (AMD EPYC).", "single points in four functionals, with PBE0's charges and bond orders, in the DFT code, 2 runs (3 to 14 atoms): 17 to 52 s each on 4 vCPUs (AMD EPYC).", "PBE0 single points without and with spin–orbit coupling, in the DFT code, 4 runs (3 to 17 atoms): 4 to 21 s each on 4 vCPUs (AMD EPYC).", "CCSD(T) in a triple-zeta basis, and MP2 in a quadruple-zeta one, in the DFT code, 3 runs (14 to 17 atoms): 26 to 141 s each on 16 vCPUs (AMD EPYC).", "CCSD(T) in a triple-zeta basis, and MP2 in a quadruple-zeta one, in the DFT code (3 atoms): 6 s on 4 vCPUs (AMD EPYC).", "search for the saddle point, with the learned potential OrbMol-v2 (17 atoms): 293 s on 4 vCPUs (AMD EPYC).", "PBE0-D3(BJ) saddle search and vibrations, in the DFT code (17 atoms): 116 s on 8 vCPUs (AMD EPYC)."]}